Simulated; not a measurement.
{"formula": "ZnMn2F6", "space_group": "Pnnm", "property": "orbital make-up of the electronic states", "method": {"name": "r²SCAN+U (U = 1.7 eV on Mn), with Löwdin's projections of the states", "program": "our DFT code", "known_error": "In our tests on eleven compounds of Cr to Ni, VASP's U, which acts on other orbitals than our DFT code's, gave the d states 1 to 9 points more of the valence edge, in one made the lowest empty state another band's, and moved the d states' centre up by up to 0.4 eV and the anion's p down by up to 0.6 in the five where those were compared, while another choice of orbitals often changes a share by 10 to 60% of itself."}, "notes": ["Our DFT code projects the states on free atoms' orbitals, made orthogonal by Löwdin's method, and our own script averages over energy, so counts and shares are approximate.", "A shell's centre is the mean energy of the middle 80% of its filled states, over all its element's atoms, and its marks are the means around their 10% and 90% points. Its count includes its share of the bonds, so a formally empty shell has one too.", "What a shell has below the lowest energy that is counted, as in the 2s bands of N, O and F, is left out, so its count can be short.", "In our tests against measurement (in arXiv:1505.05245 and arXiv:2007.11150), r²SCAN put the d states of Zn and Cd 1.6 to 3.2 eV too high.", "Energies are from the valence-band top, and states are counted down to −12 eV, or −17 for Zn 3d. A shell may have gaps between its marks, so its centre is a mean and needn't be a level. Weight in a distant band can pull a mark far out, and the centre too.", "The U lowers the filled states of the shell that it acts on and raises the empty ones, so these figures depend on its size.", "The shares of the highest filled and the lowest empty state are means over any states that are degenerate with them. Those within 0.3 eV can differ, since a flatter band nearby can outweigh that state.", "The remaining notes are on the crystal's structure and ground state.", "In our tests on five chlorides and bromides, the gap in r²SCAN with a U was up to 1.5 eV too narrow. We have tested no fluoride, whose gap may be several eV too narrow.", "r²SCAN+U can choose the wrong magnetic order, or give one to a crystal that really has none."], "caution": "Some of these results are doubtful; see the notes after them.", "values": {"filled_shells": {"Zn 3d": {"electrons_per_atom": 10.0, "centre_eV": -4.39, "lower_mark_eV": -6.0, "upper_mark_eV": -2.3}, "Mn 3d": {"electrons_per_atom": 5.1, "centre_eV": -1.55, "lower_mark_eV": -4.8, "upper_mark_eV": -0.1}, "F 2p": {"electrons_per_atom": 5.8, "centre_eV": -4.26, "lower_mark_eV": -5.9, "upper_mark_eV": -2.3}}, "shares_within_0.3_eV_of_the_valence_band_top_percent": {"Mn 3d": 70, "F 2p": 27, "Zn 3d": 1, "the rest": 2}, "shares_within_0.3_eV_of_the_conduction_band_bottom_percent": {"F 2p": 4, "the rest": 96}, "shares_of_the_highest_filled_state_percent": {"Mn 3d": 66, "F 2p": 31, "Zn 3d": 2, "the rest": 2}, "shares_of_the_lowest_empty_state_percent": {"F 2p": 2, "the rest": 97}}, "structure": {"cell": {"a": 4.919, "b": 5.455, "c": 8.947}, "sites": [["Zn", "2a", 0, 0, 0], ["Mn", "4f", 0, 0.5, 0.1884], ["F", "4g", 0.1936, 0.3219, 0], ["F", "8h", 0.2237, 0.8377, 0.1657]], "relaxed_in": "r²SCAN+U (U = 1.7 eV on Mn)", "starting_structure": "a calculated one from the Alexandria database"}, "ground_state": {"method": "r²SCAN+U", "program": "our DFT code", "energy_above_hull_meV_per_atom": 32, "magnetic_order": "antiferromagnetic"}, "notes_on_the_results": {"notes": ["The rest of the states lies in shells that aren't named, such as most elements' outer s, or in no orbital, as between the atoms. At the conduction-band bottom it is so large that the named shells are a poor description. Most metals' empty p shells aren't projected on, so their neighbours' counts and shares take in part of that weight.", "The remaining notes are on the crystal's structure and ground state.", "Another structure of this formula, one from Alexandria in space group P4_2/mnm, lies 29 meV per atom below the crystal."]}, "run_times": {"this_property": ["Our DFT code, r²SCAN+U single point with density of states (18 atoms, 75 k-points, 770-point k-mesh for the density of states, spin-polarised): 67 s on 16 vCPUs (AMD EPYC)."]}}